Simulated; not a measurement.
{"formula": "Sr3Ag2Ga9", "space_group": "Immm", "property": "orbital make-up of the electronic states", "method": {"name": "r²SCAN, with Löwdin's projections of the states", "program": "our DFT code", "known_error": "In our tests on 61 crystals, our DFT code and VASP agreed within 0.05 eV on a centre and 1 point on a share nine times in ten, but another choice of orbitals often changes a share by 10 to 60% of itself, and typically moves a centre by 0.1 eV, or by 0.3 for an early metal's d and 0.7 for a metal's p."}, "notes": ["Our DFT code projects the states on free atoms' orbitals, made orthogonal by Löwdin's method, and our own script averages over energy, so counts and shares are approximate.", "A shell's centre is the mean energy of the middle 80% of its filled states, over all its element's atoms, and its marks are the means around their 10% and 90% points. Its count includes its share of the bonds, so a formally empty shell has one too.", "Energies are from the Fermi level, and states are counted down to −12 eV, or −17 for Ga 4s and Ga 4p. A shell may have gaps between its marks, so its centre is a mean and needn't be a level. Weight in a distant band can pull a mark far out, and the centre too.", "Densities of states are of both spins, and are converged to about 5%, except beside narrow peaks and in dips. Those at the Fermi level are averaged over about 0.1 eV, so beside a steep edge they take in its tail.", "The rest of the states lies in shells that aren't named, such as most elements' outer s, or in no orbital, as between the atoms. Most metals' empty p shells aren't projected on, so their neighbours' counts and shares take in part of that weight.", "The empty d shell of Sr is projected on for the shares, and not for the counts.", "The d shell of Sr is wide enough to take in part of the neighbours' states, so its weight at the Fermi level can be too high."], "values": {"filled_shells": {"Ag 4d": {"electrons_per_atom": 9.8, "centre_eV": -5.25, "lower_mark_eV": -6.1, "upper_mark_eV": -4.2}, "Ga 4s": {"electrons_per_atom": 1.2, "centre_eV": -6.44, "lower_mark_eV": -9.2, "upper_mark_eV": -2.3}, "Ga 4p": {"electrons_per_atom": 2.4, "centre_eV": -2.95, "lower_mark_eV": -7.4, "upper_mark_eV": -0.7}}, "states_at_the_fermi_level_per_eV_per_atom": 0.22, "mean_states_per_eV_per_atom_in_ranges_from_the_fermi_level": {"−1.5 to 0 eV": 0.38, "−0.3 to 0 eV": 0.24, "0 to 0.3 eV": 0.24, "0 to 1.5 eV": 0.3}, "shares_at_the_fermi_level_percent": {"Ga 4p": 56, "Sr 4d": 22, "Ga 4s": 12, "Ag 4d": 3, "the rest": 6}, "states_at_the_fermi_level_per_eV_per_atom_of_its_element": {"Sr 4d": 0.23, "Ag 4d": 0.045, "Ga 4s": 0.041, "Ga 4p": 0.19}}, "structure": {"cell": {"a": 4.452, "b": 9.822, "c": 13.332}, "sites": [["Sr", "2a", 0, 0, 0], ["Sr", "4i", 0, 0, 0.3046], ["Ag", "4h", 0, 0.1969, 0.5], ["Ga", "2d", 0.5, 0, 0.5], ["Ga", "8l", 0, 0.2749, 0.1457], ["Ga", "8l", 0, 0.3659, 0.3389]], "relaxed_in": "r²SCAN", "starting_structure": "a calculated one from the Alexandria database"}, "ground_state": {"method": "r²SCAN", "program": "our DFT code", "energy_above_hull_meV_per_atom": 41, "magnetic_order": "none"}, "notes_on_the_results": {"notes": ["Within 1.5 eV of the Fermi level the density of states, per eV and atom and averaged over about 0.1 eV, is highest (0.54) at −1.15 eV. It stays above half of that from −2.73 to −0.33 eV, which reaches beyond those 1.5 eV. Within 1.5 eV of the Fermi level it is lowest (0.22) at −0.05 eV."]}, "run_times": {"this_property": ["Our DFT code, r²SCAN single point with density of states, 2 runs (14 atoms, 9×9×9 k-mesh, 16×16×16 k-mesh for the density of states): 2.3 to 2.4 min each on 16 vCPUs (AMD EPYC).", "Of these, the runs added for the analysis of the shells (methods run: r²SCAN) used 37 vCPU-minutes.", "Of these, the runs added for the analysis of the Fermi level (methods run: r²SCAN) used 38 vCPU-minutes.", "A calculation may also rest on runs that weren't added for it."]}}